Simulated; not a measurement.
{"formula": "TiAg4", "space_group": "I4/m", "property": "plasma frequency and Fermi velocity", "method": {"name": "r²SCAN", "program": "The DFT code and BoltzTraP2 26.3.1", "known_error": "In our tests on 28 metals, its plasma frequencies missed the measured ones by 13% in the median and were mostly too high, most of all in the magnets Fe and FeSn, at 1.7 and 2.6 times the measured."}, "notes": ["BoltzTraP2 interpolated the bands from 434 irreducible k-points. The sums over the Fermi surface are at 300 K, without spin–orbit coupling. The plasma frequency is Drude's, unscreened. All electrons are taken to have one mean free path λ, which isn't calculated. Correlations that make electrons heavier are left out.", "These are the figures of the magnetic order that is given, and can change much with that order.", "The remaining notes are on the crystal's structure and ground state.", "r²SCAN can give a metal moments that are too large, or that the real one lacks, and can choose the wrong order."], "caution": "The crystal's structure or ground state is in some doubt; see the notes after the results.", "values": {"plasma_frequency_eV": 2.79, "rms_fermi_velocity_1e5_m_per_s": 4.11, "resistivity_times_mean_free_path_1e-16_ohm_m2": 27.3, "lowest_plasma_frequency_eV": 1.94, "highest_plasma_frequency_eV": 3.97, "resistivity_times_mean_free_path_along_best_axis_1e-16_ohm_m2": 12.8, "resistivity_times_mean_free_path_along_worst_axis_1e-16_ohm_m2": 62.5}, "structure": {"cell": {"a": 6.495, "c": 4.03}, "sites": [["Ti", "2a", 0, 0, 0], ["Ag", "8h", 0.2021, 0.3973, 0]], "relaxed_in": "r²SCAN", "starting_structure": "a calculated one from the Open Quantum Materials Database"}, "ground_state": {"method": "r²SCAN", "program": "dft", "energy_above_hull_meV_per_atom": 72, "magnetic_order": "antiferromagnetic"}, "notes_on_the_results": {"notes": ["The plasma frequency is 1.94 eV in the ab plane and 3.97 along c, with a root mean square of 2.79. On their own k-mesh, these sums have 0.30 states per eV and atom at the Fermi level.", "The resistivity times λ is 62.5 × 10⁻¹⁶ Ω m² in the ab plane and 12.8 along c, with a harmonic mean of 27.3.", "The remaining notes are on the crystal's structure and ground state.", "Learned potentials relaxed some other structures of this formula and put them higher, and DFT didn't calculate them, so one may still be lower."]}, "run_times": {"this_property": ["r²SCAN single point with band energies, 5 runs (10 atoms, 504 k-points, spin-polarised): from 13 s (bands at 63 k-points) to 33 s (bands at 320 k-points) on 16 vCPUs (AMD EPYC), summing to 1.9 min.", "BoltzTraP2, band interpolation and Boltzmann transport, 3 runs (10 atoms, 12 bands): from 4 s (169 irreducible k-points) to 5 s (63 irreducible k-points) on 4 vCPUs (Intel Xeon), summing to 13 s.", "Together these used 32 vCPU-minutes."]}}